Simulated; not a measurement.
{"formula": "TiFeRhAl", "space_group": "F-43m", "property": "self-trapping of a carrier as a small polaron", "of": {"carrier": "hole"}, "method": {"name": "r²SCAN supercell at one k-point, searched from several distortions in PBEsol, with the carrier's self-interaction avoided by taking its energy from an orbital of the distorted, neutral cell and its forces from a run with a twentieth of it", "program": "VASP 6.6.1, with our DFT code for the permittivities", "known_error": "In 34 cases in oxides and halides, of which only three were free holes, it agreed with measurement on whether a carrier traps itself."}, "notes": ["The remaining notes are on the crystal's structure and ground state.", "In an intermetallic compound, boride, carbide or silicide of a transition metal, the gap in r²SCAN can be too wide as well as too narrow."], "values": {"trapping_energy_eV": 0.0}, "structure": {"cell": {"a": 5.924}, "sites": [["Ti", "4a", 0, 0, 0], ["Fe", "4c", 0.25, 0.25, 0.25], ["Rh", "4d", 0.75, 0.75, 0.75], ["Al", "4b", 0.5, 0.5, 0.5]], "relaxed_in": "r²SCAN", "starting_structure": "a calculated one from the Open Quantum Materials Database"}, "ground_state": {"method": "r²SCAN", "program": "our DFT code", "energy_above_hull_meV_per_atom": 0, "magnetic_order": "none"}, "notes_on_the_results": {"notes": ["The supercell has 64 atoms, and its images lie 10.3 Å apart. In that cell, at one mean-value k-point, away from Γ, VASP relaxed three starting distortions with PBEsol, in which none bound the hole, and then the likeliest of them with r²SCAN. In r²SCAN, at that k-point, the undistorted cell's highest filled orbital is 42% on Fe, 35% on Ti and 21% on Rh, counting only what lies within spheres about the atoms.", "No self-trapped hole was found. From the likeliest starting structure it spread too far to count as localised in both functionals, even when the forces that it exerts on the atoms were artificially increased. So the trapping energy is given as 0. A large polaron, wider than the cell, isn't ruled out.", "A starting distortion around a single atom was calculated for Fe, Ti and Rh, and for no other element. A lower state may have been missed, since the starting structures covered not the site of Al. The ions of Fe are kept low-spin, and the method hasn't been tested on them."]}, "run_times": {"this_property": ["Our DFT code, r²SCAN single point (4 atoms, 6×6×6 k-mesh): 3 s on 4 vCPUs (AMD EPYC).", "Our DFT code, r²SCAN DFPT Γ-point phonons, permittivity and Born charges with their ground state (4 atoms, 9×9×9 k-mesh, 14×14×14 k-mesh for the density and further k-points of its own for the field's response): 73 s on 4 vCPUs (AMD EPYC)."]}}